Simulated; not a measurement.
{"formula": "C15H12N2O2S", "space_group": "P2_1", "property": "electric field gradients and quadrupole couplings", "method": {"name": "r²SCAN+rVV10", "program": "dft", "known_error": "In our tests on 74 crystals, 83 quadrupole couplings of various elements lay typically 10% from the measured ones, and within 25% four times in five, though small ones can be far off."}, "notes": ["The gradients are for atoms at rest. Vzz is the tensor's principal value of largest size. A coupling is the size of eQVzz/h, for the isotope's tabulated quadrupole moment Q (Stone, IAEA, INDC(NDS)-0833, 2021). A site's number counts its element's sites in the structure's order.", "Our tests had no ²H, and no ¹⁴N in a molecule. Where water or a CH₃, NH₃ or NH₄ group turns, a measured coupling is an average, and can be far smaller.", "The remaining notes are on the crystal's structure and ground state.", "In a crystal of molecules, the gap in r²SCAN+rVV10 was typically 35 to 45% narrower than by G₀W₀ in our tests."], "caution": "Some of these results are doubtful; see the notes after them.", "values": {"sites": {"C1": {"Vzz_1e21_V_per_m2": 3.41, "asymmetry": 0.06}, "C2": {"Vzz_1e21_V_per_m2": 3.32, "asymmetry": 0.21}, "C3": {"Vzz_1e21_V_per_m2": 2.91, "asymmetry": 0.11}, "C4": {"Vzz_1e21_V_per_m2": 4.62, "asymmetry": 0.1}, "C5": {"Vzz_1e21_V_per_m2": 2.41, "asymmetry": 0.35}, "C6": {"Vzz_1e21_V_per_m2": 1.58, "asymmetry": 0.66}, "C7": {"Vzz_1e21_V_per_m2": -3.11, "asymmetry": 0.34}, "C8": {"Vzz_1e21_V_per_m2": -3.59, "asymmetry": 0.07}, "C9": {"Vzz_1e21_V_per_m2": -3.13, "asymmetry": 0.97}, "C10": {"Vzz_1e21_V_per_m2": 2.01, "asymmetry": 0.18}, "C11": {"Vzz_1e21_V_per_m2": 2.41, "asymmetry": 0.26}, "C12": {"Vzz_1e21_V_per_m2": 2.96, "asymmetry": 0.04}, "C13": {"Vzz_1e21_V_per_m2": 2.97, "asymmetry": 0.16}, "C14": {"Vzz_1e21_V_per_m2": 2.16, "asymmetry": 0.95}, "C15": {"Vzz_1e21_V_per_m2": 2.77, "asymmetry": 0.95}, "H1": {"Vzz_1e21_V_per_m2": 2.78, "asymmetry": 0.08, "isotope": "2H", "quadrupole_coupling_size_MHz": 0.192, "highest_NQR_line_MHz": 0.148}, "H2": {"Vzz_1e21_V_per_m2": 2.88, "asymmetry": 0.04, "isotope": "2H", "quadrupole_coupling_size_MHz": 0.199, "highest_NQR_line_MHz": 0.151}, "H3": {"Vzz_1e21_V_per_m2": 2.7, "asymmetry": 0.09, "isotope": "2H", "quadrupole_coupling_size_MHz": 0.186, "highest_NQR_line_MHz": 0.144}, "H4": {"Vzz_1e21_V_per_m2": 2.84, "asymmetry": 0.04, "isotope": "2H", "quadrupole_coupling_size_MHz": 0.196, "highest_NQR_line_MHz": 0.149}, "H5": {"Vzz_1e21_V_per_m2": 2.88, "asymmetry": 0.08, "isotope": "2H", "quadrupole_coupling_size_MHz": 0.199, "highest_NQR_line_MHz": 0.153}, "H6": {"Vzz_1e21_V_per_m2": 2.81, "asymmetry": 0.05, "isotope": "2H", "quadrupole_coupling_size_MHz": 0.194, "highest_NQR_line_MHz": 0.148}, "H7": {"Vzz_1e21_V_per_m2": 2.69, "asymmetry": 0.09, "isotope": "2H", "quadrupole_coupling_size_MHz": 0.186, "highest_NQR_line_MHz": 0.143}, "H8": {"Vzz_1e21_V_per_m2": 2.9, "asymmetry": 0.08, "isotope": "2H", "quadrupole_coupling_size_MHz": 0.2, "highest_NQR_line_MHz": 0.154}, "H9": {"Vzz_1e21_V_per_m2": 2.78, "asymmetry": 0.06, "isotope": "2H", "quadrupole_coupling_size_MHz": 0.192, "highest_NQR_line_MHz": 0.147}, "H10": {"Vzz_1e21_V_per_m2": 3.06, "asymmetry": 0.19, "isotope": "2H", "quadrupole_coupling_size_MHz": 0.212, "highest_NQR_line_MHz": 0.169}, "H11": {"Vzz_1e21_V_per_m2": 2.84, "asymmetry": 0.05, "isotope": "2H", "quadrupole_coupling_size_MHz": 0.196, "highest_NQR_line_MHz": 0.15}, "H12": {"Vzz_1e21_V_per_m2": 2.82, "asymmetry": 0.06, "isotope": "2H", "quadrupole_coupling_size_MHz": 0.195, "highest_NQR_line_MHz": 0.149}, "O1": {"Vzz_1e21_V_per_m2": 17.2, "asymmetry": 0.68, "isotope": "17O", "quadrupole_coupling_size_MHz": 10.6, "highest_NQR_line_MHz": 2.96}, "O2": {"Vzz_1e21_V_per_m2": -15.2, "asymmetry": 0.08, "isotope": "17O", "quadrupole_coupling_size_MHz": 9.44, "highest_NQR_line_MHz": 2.83}, "N1": {"Vzz_1e21_V_per_m2": -6.31, "asymmetry": 0.38, "Vzz_axis": "at 88° to the line to its nearest atom, an H", "isotope": "14N", "quadrupole_coupling_size_MHz": 3.12, "highest_NQR_line_MHz": 2.64}, "N2": {"Vzz_1e21_V_per_m2": -7.32, "asymmetry": 0.15, "Vzz_axis": "at 90° to its shortest bond (to C)", "isotope": "14N", "quadrupole_coupling_size_MHz": 3.62, "highest_NQR_line_MHz": 2.85}, "S": {"Vzz_1e21_V_per_m2": 21.4, "asymmetry": 0.8, "isotope": "33S", "quadrupole_coupling_size_MHz": 35.9, "highest_NQR_line_MHz": 19.8}}}, "structure": {"cell": {"a": 9.818, "b": 6.312, "c": 10.353, "beta": 98.63}, "sites": [["C", "2a", 0.0217, 0, 0.1114], ["C", "2a", 0.0439, 0.7936, 0.763], ["C", "2a", 0.0576, 0.1785, 0.1896], ["C", "2a", 0.0922, 0.796, 0.4283], ["C", "2a", 0.1138, 0.4358, 0.9181], ["C", "2a", 0.1817, 0.7312, 0.7919], ["C", "2a", 0.2156, 0.5525, 0.8694], ["C", "2a", 0.2648, 0.5367, 0.4136], ["C", "2a", 0.29, 0.8466, 0.7401], ["C", "2a", 0.3104, 0.6411, 0.3091], ["C", "2a", 0.323, 0.3427, 0.4575], ["C", "2a", 0.4132, 0.549, 0.2485], ["C", "2a", 0.4243, 0.2517, 0.3959], ["C", "2a", 0.4578, 0.6012, 0.8617], ["C", "2a", 0.4684, 0.3548, 0.2907], ["H", "2a", 0.0108, 0.8209, 0.4871], ["H", "2a", 0.0195, 0.9325, 0.7026], ["H", "2a", 0.0465, 0.7725, 0.3264], ["H", "2a", 0.1011, 0.9096, 0.0735], ["H", "2a", 0.1427, 0.2985, 0.9785], ["H", "2a", 0.1647, 0.2254, 0.2121], ["H", "2a", 0.1602, 0.9339, 0.4361], ["H", "2a", 0.2695, 0.7938, 0.2751], ["H", "2a", 0.2883, 0.2643, 0.5397], ["H", "2a", 0.3758, 0.3728, 0.9642], ["H", "2a", 0.45, 0.6305, 0.1683], ["H", "2a", 0.4688, 0.1005, 0.4294], ["O", "2a", 0.1646, 0.6107, 0.4788], ["O", "2a", 0.2714, 1.0054, 0.6735], ["N", "2a", 0.3519, 0.4967, 0.9012], ["N", "2a", 0.4244, 0.7593, 0.771], ["S", "2a", 0.3798, 0.0393, 0.0737]], "relaxed_in": "r²SCAN+rVV10", "starting_structure": "a measured one from the Crystallography Open Database"}, "ground_state": {"method": "r²SCAN+rVV10", "program": "dft", "energy_above_hull_meV_per_atom": 210, "magnetic_order": "none"}, "notes_on_the_results": {"notes": ["By Löwdin's projections, N1's p orbital along the axis of Vzz holds 1.53 electrons, and the two across it 1.24 each on average; N2's p orbital along the axis of Vzz holds 1.53 electrons, and the two across it 1.19 each on average. These counts move charge from anions to cations, so they compare only between sites with like neighbours, and to about 0.03 electron. In our tests such counts followed large changes of a gradient, but not always those of about 10%.", "Where the asymmetry is near 1, Vzz's sign and axis say little."]}, "run_times": {"this_property": ["r²SCAN+rVV10 single point with electric field gradients (64 atoms, 72 k-points): 32 s on 16 vCPUs (AMD EPYC).", "r²SCAN+rVV10 single point (64 atoms, 72 k-points): 32 s on 16 vCPUs (AMD EPYC).", "Together these used 17 vCPU-minutes."]}}